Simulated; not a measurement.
{"formula": "Sc2GeO5", "space_group": "C2/c", "property": "lattice thermal conductivity", "of": {"temperature_K": 300}, "method": {"name": "harmonic phonons by finite displacements in r²SCAN", "program": "Our DFT code for the forces and phonopy 4.13 for the interpolation, with our own scripts for the force constants and sums", "known_error": "In our tests of r²SCAN, 11 of 136 crystals with a measured structure had an imaginary mode, and in 7 crystals whose lowest mode was at 20i to 73i cm⁻¹, VASP's lay within 9 cm⁻¹ of it."}, "notes": ["Wavevectors q are in the reciprocal axes of the conventional cell.", "The remaining notes are on the crystal's structure and ground state.", "A crystal with this formula and space group has been made, but this one began from another, predicted structure, and needn't have the same arrangement of atoms.", "The gap in r²SCAN is typically 20 to 30% too narrow, by our tests."], "values": {"conductivity_W_per_m_K": null}, "structure": {"cell": {"a": 13.959, "b": 6.533, "c": 10.139, "beta": 120.41}, "sites": [["Sc", "8f", 0.0476, 0.2521, -0.0041], ["Sc", "8f", 0.1384, 0.3808, 0.3477], ["Ge", "8f", 0.1824, 0.1022, 0.8117], ["O", "8f", 0.0108, 0.4025, 0.3894], ["O", "8f", 0.0748, 0.0344, 0.6302], ["O", "8f", 0.131, 0.3058, 0.8701], ["O", "8f", 0.1981, 0.3346, 0.1933], ["O", "8f", 0.2028, 0.0902, 0.4412]], "relaxed_in": "r²SCAN", "starting_structure": "a calculated one from the Alexandria database"}, "ground_state": {"method": "r²SCAN", "program": "our DFT code", "energy_above_hull_meV_per_atom": 44, "magnetic_order": "none"}, "notes_on_the_results": {"notes": ["No conductivity was calculated, since the Boltzmann equation needs every phonon to be real.", "There are imaginary modes at 1 of the 6 wavevectors that were calculated. The lowest calculated mode is 18i cm⁻¹ at q = (1/2, 1/2, 0). It has 61% of its kinetic energy on Sc and 32% on O, and moves the atoms mostly along b. Sc moves furthest. So the crystal would probably distort at 0 K, unless zero-point motion prevents it. Heat can make such a structure stable, which harmonic phonons can't show.", "The remaining notes are on the crystal's structure and ground state.", "The crystal lies 44 meV per atom above another structure of this formula, one from the Materials Project in space group C2/c too but with its atoms arranged differently."]}, "run_times": {"this_property": ["Our DFT code, r²SCAN single point (32 atoms, 32 k-points): 25 s on 4 vCPUs (AMD EPYC).", "Our DFT code, r²SCAN single point, 216 runs: from 7 s (32 atoms, 32 k-points) to 36 s (64 atoms, 16 k-points) on 16 vCPUs, summing to 76 min.", "Our DFT code, r²SCAN DFPT permittivity and Born charges with their ground state (32 atoms, 30 k-points, further k-points of its own for the field's response): 24 s on 16 vCPUs (AMD EPYC).", "phonopy, phonon spectrum and thermal properties from given force constants (32 atoms): 17 s on 4 vCPUs (AMD EPYC).", "phonopy, phonon density of states from given force constants (32 atoms): 7 s on 4 vCPUs (AMD EPYC).", "Together these used 20 vCPU-hours."]}}